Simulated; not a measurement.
{"formula": "La4Rh3", "space_group": "I-43d", "property": "phonon spectrum", "method": {"name": "harmonic phonons by finite displacements in r²SCAN", "program": "The DFT code for the forces and phonopy 4.13 for the interpolation, with our own scripts for the force constants and sums", "known_error": "In our tests on crystals that r²SCAN makes metals without moments, the entropy at 298 K was typically 2% from the measured one and at worst 13% too low (13 crystals), the highest optical frequency at Γ, without any longitudinal shift, typically 4% and at worst 14% (14), and the zone's boundary wasn't tested."}, "notes": ["The force constants are from frozen waves at 3 distinct wavevectors, on a superlattice that is at least 15 Å across.", "The electrons are smeared by 0.15 eV, which weakens any anomaly that comes from the Fermi surface.", "The sums over the modes are given whether or not the crystal survives to each temperature, and leave out anharmonicity, thermal expansion and the electrons' part.", "The k-points can move a metal's low modes far: in our tests a denser mesh raised one by half in one metal, and made a large imaginary one real in another.", "An instability that the Fermi surface causes between the calculated wavevectors could be missed, as could a weak one to a uniform strain.", "The Debye temperature is that of a Debye spectrum with the same mean frequency, and can lie far from the usual one, which rests on the sound waves.", "The dispersion's lines are in the reciprocal axes of the conventional cell, and run from Γ up to the wave that doubles the primitive cell. A point with * is interpolated, which is least sure for the lowest branches, and can make a real mode imaginary."], "structure": {"cell": {"a": 8.989}, "sites": [["La", "16c", 0.0535, 0.0535, 0.0535], ["Rh", "12a", 0.375, 0, 0.25]], "relaxed_in": "r²SCAN", "starting_structure": "a measured one from the Crystallography Open Database"}, "values": {"has_imaginary_modes": false, "highest_frequency_cm-1": 142, "optical_frequencies_at_gamma_cm-1": [42, 42, 42, 46, 46, 47, 49, 49, 49, 51, 51, 51, 71, 71, 71, 77, 78, 78, 78, 79, 79, 79, 90, 90, 90, 96, 96, 102, 102, 102, 103, 103, 103, 104, 136, 136, 136, 138, 138], "frequencies_at_zone_boundary_cm-1": {"N": [32, 32, 39, 39, 45, 45, 51, 51, 55, 55, 59, 59, 66, 66, 69, 69, 71, 71, 75, 75, 79, 79, 81, 81, 85, 85, 88, 88, 95, 95, 99, 99, 104, 104, 109, 109, 116, 116, 121, 121, 133, 133], "H": [43, 43, 43, 43, 46, 46, 46, 46, 46, 46, 58, 58, 59, 59, 59, 59, 59, 59, 77, 77, 77, 77, 90, 90, 90, 90, 90, 90, 102, 102, 102, 102, 102, 102, 105, 105, 121, 121, 121, 121, 121, 121]}, "dispersion_cm-1": {"(ζ, 0, 0)": {"ζ = 0": [0, 0, 0, 42, 42, 42, 47, 47, 47, 49, 49, 49, 51, 51, 51, 71, 71, 71, 77, 78, 78, 78, 79, 79, 79, 90, 90, 90, 96, 96, 102, 102, 102, 103, 103, 103, 104, 136, 136, 136, 138, 138], "ζ = 1/2*": [25, 25, 40, 43, 44, 44, 46, 46, 47, 53, 55, 55, 58, 64, 64, 70, 70, 73, 75, 75, 79, 80, 80, 80, 89, 89, 89, 92, 94, 95, 95, 97, 103, 107, 107, 110, 110, 123, 125, 125, 127, 140], "ζ = 1": [43, 43, 43, 43, 46, 46, 46, 46, 46, 46, 58, 58, 59, 59, 59, 59, 59, 59, 77, 77, 77, 77, 90, 90, 90, 90, 90, 90, 102, 102, 102, 102, 102, 102, 105, 105, 121, 121, 121, 121, 121, 121]}, "(ζ, ζ, 0)": {"ζ = 0": [0, 0, 0, 42, 42, 42, 47, 47, 47, 49, 49, 49, 51, 51, 51, 71, 71, 71, 77, 78, 78, 78, 79, 79, 79, 90, 90, 90, 96, 96, 102, 102, 102, 103, 103, 103, 104, 136, 136, 136, 138, 138], "ζ = 1/4*": [17, 23, 38, 41, 43, 45, 46, 47, 48, 51, 52, 53, 53, 60, 60, 73, 73, 74, 75, 75, 77, 78, 80, 80, 86, 88, 91, 91, 92, 94, 96, 99, 102, 106, 106, 107, 108, 123, 128, 130, 137, 140], "ζ = 1/2": [32, 32, 39, 39, 45, 45, 51, 51, 55, 55, 59, 59, 66, 66, 69, 69, 71, 71, 75, 75, 79, 79, 81, 81, 85, 85, 88, 88, 95, 95, 99, 99, 104, 104, 109, 109, 116, 116, 121, 121, 133, 133]}, "(ζ, ζ, ζ)": {"ζ = 0": [0, 0, 0, 42, 42, 42, 47, 47, 47, 49, 49, 49, 51, 51, 51, 71, 71, 71, 77, 78, 78, 78, 79, 79, 79, 90, 90, 90, 96, 96, 102, 102, 102, 103, 103, 103, 104, 136, 136, 136, 138, 138], "ζ = 1/2*": [45, 45, 45, 45, 45, 45, 51, 51, 59, 59, 59, 59, 67, 67, 70, 70, 70, 70, 75, 75, 75, 75, 76, 76, 84, 84, 93, 93, 93, 93, 108, 108, 108, 108, 108, 108, 108, 108, 124, 124, 124, 124], "ζ = 1": [43, 43, 43, 43, 46, 46, 46, 46, 46, 46, 58, 58, 59, 59, 59, 59, 59, 59, 77, 77, 77, 77, 90, 90, 90, 90, 90, 90, 102, 102, 102, 102, 102, 102, 105, 105, 121, 121, 121, 121, 121, 121]}}, "density_of_states": {"bin_width_cm-1": 10, "percent_of_modes": [0, 0, 1, 4, 12, 11, 8, 16, 10, 10, 12, 5, 5, 4, 0]}, "mean_frequency_cm-1": 79, "mean_frequency_by_element_cm-1": {"La": 86, "Rh": 70}, "debye_temperature_of_the_mean_frequency_K": 152, "widest_gap_cm-1": 0, "zero_point_energy_meV_per_atom": 14.7, "vibrational_free_energy_meV_per_atom": {"50 K": 13, "100 K": 3, "200 K": -32, "298 K": -79, "600 K": -269, "1000 K": -580}, "vibrational_entropy_J_per_K_mol_atoms": {"50 K": 11.3, "100 K": 24.9, "200 K": 41.2, "298 K": 50.9, "600 K": 68.2, "1000 K": 80.9}, "isochoric_heat_capacity_J_per_K_mol_atoms": {"50 K": 16.4, "100 K": 22.2, "200 K": 24.2, "298 K": 24.6, "600 K": 24.9, "1000 K": 24.9}, "isochoric_specific_heat_at_298_K_J_per_g_K": 0.199, "mean_on_site_force_constant_N_per_m": {"La": 67, "Rh": 33}, "rms_displacement_along_one_axis_at_298_K_Å": {"La": 0.113, "Rh": 0.149}, "rms_displacement_along_one_axis_at_0_K_Å": {"La": 0.041, "Rh": 0.052}}, "ground_state": {"method": "r²SCAN", "program": "dft", "energy_above_hull_meV_per_atom": 0, "magnetic_order": "none"}, "notes_on_the_results": {"notes": ["The zone's boundary is listed only where a wave doubles the cell. The softest mode there has 60% of its kinetic energy on La and 40% on Rh, and moves the atoms mostly across the wavevector. Rh moves furthest.", "The spectrum has no gap wider than 6 cm⁻¹."]}, "run_times": {"this_property": ["r²SCAN single point (14 atoms, 256 k-points): 43 s on 4 vCPUs (AMD EPYC).", "r²SCAN single point, 17 runs: from 65 s (14 atoms, 256 k-points) to 2.4 min (28 atoms, 128 k-points) on 16 vCPUs (AMD EPYC), summing to 32 min.", "phonopy, phonon spectrum and thermal properties from given force constants (14 atoms): 1 s on 4 vCPUs (AMD EPYC).", "phonopy, phonon density of states from given force constants (14 atoms): 2 s on 4 vCPUs (AMD EPYC).", "phonopy, phonon dispersion from given force constants (14 atoms): 2 s on 4 vCPUs (AMD EPYC).", "Together these used 8.7 vCPU-hours."]}}